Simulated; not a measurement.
{"formula": "KCu2P2S6", "space_group": "C2/m", "property": "effective masses", "method": {"name": "r²SCAN+rVV10 without spin–orbit coupling or phonons, as the bare bands' conductivity masses, averaged over each edge's carriers at 300 K", "program": "The DFT code and BoltzTraP2 26.3.1", "known_error": "Our tests don't cover masses that fail their checks, or that are from a gap under 0.1 eV."}, "notes": ["Carrier masses, by BoltzTraP2 on the DFT code's bands in r²SCAN+rVV10 without spin–orbit coupling, whose gap is 0.07 eV. They are averaged over the carriers in all of a band edge's valleys at 300 K, with one relaxation time. The figures in these notes are only a guide, and aren't given as values.", "The remaining notes are on the crystal's structure and ground state.", "r²SCAN+rVV10 can choose the wrong magnetic order, or give one to a crystal that really has none."], "caution": "Some of these results are doubtful; see the notes after them.", "structure": {"cell": {"a": 8.102, "b": 9.561, "c": 7.772, "beta": 120.52}, "sites": [["K", "2a", 0, 0, 0], ["Cu", "4h", 0, 0.3114, 0.5], ["P", "4i", 0.1557, 0, 0.6183], ["S", "4i", 0.3028, 0, 0.4645], ["S", "8j", 0.1974, 0.1781, 0.7728]], "relaxed_in": "r²SCAN+rVV10", "starting_structure": "a calculated one from the Alexandria database"}, "values": {"electron_mass_mₑ": null, "hole_mass_mₑ": null}, "ground_state": {"method": "r²SCAN+rVV10", "program": "dft", "energy_above_hull_meV_per_atom": 73, "magnetic_order": "antiferromagnetic"}, "notes_on_the_results": {"notes": ["Electrons: 0.47 mₑ along b, 6.81 at 6° from a and 38.7 at 6° from the normal to the ab plane, with a harmonic mean of 1.29. Their density-of-states mass, with all bands and valleys, is 3.41 mₑ. At the edge's own wavevector, the next band of its spin lies 2.64 eV higher. Among the states within 0.1 eV of the edge, that vertical distance falls to about 2.47 eV.", "Holes: 1.01 mₑ along a, 1.12 along b and 13.8 normal to the ab plane, with a harmonic mean of 1.53. Their density-of-states mass, with all bands and valleys, is 2.51 mₑ. At the edge's own wavevector, the next band of its spin lies 0.12 eV lower. Among the states within 0.1 eV of the edge, that vertical distance falls to zero.", "The magnetic cell is twice as large as the crystal's primitive cell. That folds the bands, so the next band can be the same one, brought from another wavevector.", "With a gap under 0.1 eV the masses are unsure, since a slight error in the levels could close it, or change a light mass greatly.", "The remaining notes are on the crystal's structure and ground state.", "DFT often gives a metal weak moments that the real one lacks, so this one's may not be real.", "In r²SCAN+rVV10, a gap as narrow as this crystal's is often half the real one, or less."]}, "run_times": {"this_property": ["r²SCAN+rVV10 single point with band energies, 6 runs (22 atoms, 180 k-points, spin-polarised): from 44 s (bands at 39 k-points) to 2.6 min (bands at 320 k-points) on 16 vCPUs (Intel Xeon), summing to 8.4 min.", "BoltzTraP2, band interpolation and Boltzmann transport (22 atoms, 12 bands, 532 irreducible k-points): 5 s on 4 vCPUs (AMD EPYC).", "Together these used 2.2 vCPU-hours."]}}